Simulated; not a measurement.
{"formula": "CoNiP", "space_group": "P-62m", "property": "band gap", "method": {"name": "HSE06, without phonons or spin–orbit coupling", "program": "dft", "known_error": "In our tests HSE06 closed several narrow gaps, of up to 0.3 eV, and an optical one of 0.75 eV. A zero can also be false where the real crystal has a lower symmetry."}, "structure": {"cell": {"a": 5.747, "c": 3.315}, "sites": [["Co", "3f", 0.2619, 0, 0], ["Ni", "3g", 0.6051, 0, 0.5], ["P", "1b", 0, 0, 0.5], ["P", "2c", "1/3", "2/3", 0]], "relaxed_in": "r²SCAN", "starting_structure": "a calculated one from the Materials Project"}, "values": {"band_gap_eV": 0.0}, "ground_state": {"method": "r²SCAN", "program": "dft", "energy_above_hull_meV_per_atom": 0, "band_gap_eV": 0.0, "magnetic_order": "none"}, "run_times": {"this_property": ["HSE06 single point with band energies (9 atoms, 200 k-points, bands at 6 k-points): 1.8 min on 16 vCPUs (AMD EPYC)."]}}